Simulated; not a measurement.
{"formula": "IrCuZn", "space_group": "C2/m", "property": "Bader charges", "method": {"name": "r²SCAN, with Bader's analysis of the density", "program": "our DFT code", "known_error": "In our tests on over 100 crystals, our DFT code's and VASP's mean charges of an element differed by 0.01 e in the median, and by about 0.3 e at most, in perchlorates, where our DFT code's match a calculation with all the electrons."}, "notes": ["A Bader charge is not an oxidation state: in a salt it's usually smaller, and in an alloy it also counts how the atoms share the space.", "Our own script averages the atoms' charges, and gives any maximum of the density on a bond between two like atoms of a non-metal or metalloid to those atoms.", "Electrons between the atoms, as in an electride, count as an atom's unless the density has a maximum there.", "The values leave out spin–orbit coupling."], "structure": {"cell": {"a": 8.413, "b": 3.796, "c": 5.264, "beta": 110.54}, "sites": [["Ir", "4i", 0.163, 0, 0.0816], ["Cu", "4i", 0.4988, 0, 0.7457], ["Zn", "4i", 0.1691, 0, 0.5856]], "relaxed_in": "r²SCAN", "starting_structure": "a calculated one from the Alexandria database"}, "values": {"mean_charges_e": {"Ir": -0.56, "Cu": 0.12, "Zn": 0.44}, "mean_basin_volumes_Å3": {"Ir": 17.2, "Cu": 11.2, "Zn": 10.9}}, "ground_state": {"method": "r²SCAN", "program": "our DFT code", "energy_above_hull_meV_per_atom": 98, "magnetic_order": "none"}, "run_times": {"this_property": ["Our DFT code, r²SCAN single point with Bader charges (6 atoms, 1,200 k-points): 69 s on 4 vCPUs (Intel Xeon)."]}}